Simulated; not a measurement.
{"formula": "Sc2PdCuGa4", "space_group": "Amm2", "property": "electron–phonon coupling and superconductivity", "method": {"name": "Harmonic phonons and their coupling to the electrons by linear response in r²SCAN, without spin–orbit coupling, and then the isotropic Eliashberg equations, with an assumed μ* of 0.13, the conventional value (arXiv:cond-mat/9604124), which we take at the phonons' root mean square energy", "program": "dft", "known_error": "In our tests on 39 superconductors it gave 0.3 to 5.5 times the measured transition temperature, and typically 1.3 times, on 20 its λ was typically 1.5 times the value inferred from experiment, and a few metals that hardly superconduct, or don't, got transitions of up to 12 K."}, "notes": ["The mesh of phonons stands for a supercell 12 Å wide. The electrons' smearing of 0.4 eV, with which the phonons were calculated, can hide a weak charge-density wave. For the sums over the Fermi surface, the phonons and their coupling were interpolated onto a much denser mesh.", "With an eighth of the points on the mesh for the Fermi surface, λ comes out within 1%. The full mesh's density of states is within 3% of the converged one. The phonons' own mesh wasn't refined. At q = (0, 0.5, 0.5), q = (0.5, 0, 0) and q = (0.5, 0, 1) in the reciprocal axes of the cell that is given, where a distortion would double the primitive cell, the phonons are merely interpolated, so an instability there could be missed.", "A transition temperature of zero means that none was found down to 0.1 K."], "structure": {"cell": {"a": 6.405, "b": 4.183, "c": 9.737}, "sites": [["Sc", "2a", 0, 0, 0], ["Sc", "2b", 0.5, 0, 0.1642], ["Pd", "2a", 0, 0, 0.2859], ["Cu", "2b", 0.5, 0, 0.8786], ["Ga", "4c", 0.2051, 0, 0.7107], ["Ga", "4c", 0.3036, 0, 0.4542]], "relaxed_in": "r²SCAN", "starting_structure": "a calculated one from the Open Quantum Materials Database"}, "values": {"electron_phonon_coupling_lambda": 0.26, "lambda_by_the_element_that_moves": {"Sc": 0.06, "Pd": 0.04, "Cu": 0.03, "Ga": 0.13}, "three_lowest_branches_share_of_lambda_percent": 21, "most_strongly_coupled_share_of_the_zone_that_gives_half_of_lambda_percent": 34, "superconducting_temperature_K": 0.0, "superconducting_temperature_at_other_mu_star_K": {"0.10": 0, "0.16": 0}, "superconducting_temperature_anisotropic_K": 0.0, "sommerfeld_coefficient_with_phonon_enhancement_mJ_per_K2_per_mol_of_formula_units": 7.3, "states_of_both_spins_at_fermi_level_per_eV_per_atom": 0.3, "plasma_energy_eV": 3.4, "root_mean_square_fermi_speed_1e6_m_per_s": 0.48, "coupling_weighted_logarithmic_mean_phonon_energy_meV": 16, "coupling_weighted_root_mean_square_phonon_energy_meV": 19, "lambda_times_mean_square_phonon_energy_meV2": 96, "phonon_energy_below_which_half_of_lambda_lies_meV": 18, "highest_phonon_energy_meV": 33}, "ground_state": {"method": "r²SCAN", "program": "dft", "energy_above_hull_meV_per_atom": 4, "magnetic_order": "none"}, "run_times": {"this_property": ["r²SCAN single point, 2 runs (8 atoms): 10 s (72 k-points) and 40 s (750 k-points) on 4 vCPUs (Intel Xeon).", "r²SCAN relaxation (8 atoms, 288 k-points, 4 steps): 10 s on 16 vCPUs (Intel Xeon).", "r²SCAN DFPT electron–phonon coupling with its ground state, Boltzmann resistivity and Eliashberg equations (8 atoms, 324 k-points, 12-point q-mesh, 6,144-point fine k- and q-mesh): 40 min on 60 vCPUs (Intel Xeon).", "Together these used 40 vCPU-hours."]}}